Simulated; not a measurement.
{"formula": "Mg3Zn2", "space_group": "P4_2/mnm", "property": "relaxed structure and formation energy", "method": {"name": "r²SCAN", "program": "dft", "known_error": "On alloys and other crystals with few anions or none in our tests, it missed measured formation enthalpies by 0.05 eV per atom and volumes by 1.5% on average. Its competing phases and elements may have used any of our builds. Put on one zero, their energies agreed within 0.13 meV per atom in nine of ten, but about one magnetic run in fifty ended in another state."}, "notes": ["A learned potential took the relaxation's first steps, and DFT finished it. No distortion of lower symmetry was looked for, except any that an order of spins or orbitals brings, so the crystal may be unstable against one.", "The hull is built from a list of measured and predicted phases of these elements, in the same method. Most of those were relaxed by a learned potential and then loosely by DFT, which in a few left the potential's cell as it was.", "The states at the Fermi level are averaged over about 0.1 eV.", "A label such as Mg1 counts that element's sites, in the structure's order.", "The formation energy is relative to hcp Mg and hcp Zn."], "caution": "Some of these results are doubtful; see the notes after them.", "structure": {"cell": {"a": 7.459, "c": 6.713}, "sites": [["Mg", "4d", 0, 0.5, 0.25], ["Mg", "4f", 0.1457, 0.1457, 0], ["Mg", "4g", 0.2893, 0.7107, 0], ["Zn", "8j", 0.3791, 0.3791, 0.1908]], "relaxed_in": "r²SCAN", "before_relaxation": {"source": "a guess, made by putting other elements into another crystal's structure, and relaxing or resizing it with learned potentials", "space_group": "P4_2/mnm", "cell": {"a": 7.421, "c": 6.752}, "sites": [["Mg", "4d", 0, 0.5, 0.25], ["Mg", "4f", 0.1451, 0.1451, 0], ["Mg", "4g", 0.2886, 0.7114, 0], ["Zn", "8j", 0.3788, 0.3788, 0.189]]}}, "values": {"formation_energy_eV_per_atom": -0.096, "energy_above_hull_meV_per_atom": 3, "cohesive_energy_eV_per_atom": 1.71, "band_gap_eV": 0.0, "states_at_fermi_level_per_eV_per_atom": 0.34, "unenhanced_sommerfeld_coefficient_mJ_per_K2_per_mol_of_atoms": 0.79, "density_g_per_cm3": 3.62, "volume_Å3_per_atom": 18.68, "magnetic_order": "none", "dimensions_of_bonding": 3, "is_polar": false, "nearest_neighbours_Å": {"Zn–Zn": 2.55, "Mg–Zn": 2.73}, "neighbours": {"Mg1": "4 Zn at 2.99 Å and 10 Mg (4 at 3.15, 4 at 3.31 and 2 at 3.36 Å)", "Mg2": "6 Zn (2 at 2.77 and 4 at 2.88 Å) and 9 Mg at 3.07 to 3.43 Å", "Mg3": "6 Zn (2 at 2.73 and 4 at 2.87 Å) and 8 Mg (4 at 3.15, 2 at 3.42 and 2 at 3.43 Å)", "Zn": "2 Zn at 2.55 and 2.56 Å and 8 Mg at 2.73 to 2.99 Å"}, "lowest_mixture_of_other_formulas": [{"formula": "MgZn2", "space_group": "P6_3/mmc", "share_of_atoms": 0.6, "formation_energy_eV_per_atom": -0.165, "structure_is_from": "the Materials Project"}, {"formula": "Mg", "share_of_atoms": 0.4}], "energy_above_that_mixture_meV_per_atom": 3}, "notes_on_the_results": {"notes": ["Learned potentials relaxed some other structures of this formula and put them higher, and DFT didn't calculate them, so one may still be lower. The nearest is in space group Immm, and is estimated to lie about 30 meV per atom higher.", "The relaxed crystal is itself among the listed phases, one built by analogy with a form of Ca₃Cd₂.", "No lower state came from starting with parallel spins."]}, "run_times": {"relaxation_and_ground_state": ["The learned potential PET-MAD, first guess at the structure, which DFT may not use (20 atoms): 9 s on 4 vCPUs (AMD EPYC).", "r²SCAN single point, 2 runs (20 atoms): 16 s (96 k-points, light settings) and 24 s (36 k-points, spin-polarised) on 4 vCPUs (AMD EPYC).", "r²SCAN single point, 3 runs (20 atoms): from 8 s (250 k-points) to 12 s (96 k-points, spin-polarised, light settings) on 16 vCPUs (AMD EPYC), summing to 29 s.", "r²SCAN relaxation, 2 runs (20 atoms): 12 s (108 k-points, 5 steps) and 23 s (250 k-points, 4 steps) on 16 vCPUs (AMD EPYC).", "r²SCAN single point with band energies (20 atoms, 128 k-points, bands at 88 k-points): 14 s on 16 vCPUs (AMD EPYC).", "Together these used 24 vCPU-minutes."]}}